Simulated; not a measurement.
{"formula": "CrNb3Se6", "space_group": "P1", "property": "effective masses", "method": {"name": "r²SCAN without spin–orbit coupling or phonons, as the bare bands' conductivity masses, averaged over each edge's carriers at 300 K", "program": "The DFT code and BoltzTraP2 26.3.1", "known_error": "Our tests don't cover masses that fail their checks, or that are from a gap under 0.1 eV."}, "notes": ["Carrier masses, by BoltzTraP2 on the DFT code's bands in r²SCAN without spin–orbit coupling, whose gap is 0.06 eV. They are averaged over the carriers in all of a band edge's valleys at 300 K, with one relaxation time. Below, k is in the reciprocal axes of the conventional cell. The figures in these notes are only a guide, and aren't given as values.", "The remaining notes are on the crystal's structure and ground state.", "r²SCAN can choose the wrong magnetic order, or give one to a crystal that really has none."], "caution": "Some of these results are doubtful; see the notes after them.", "values": {"electron_mass_mₑ": null, "hole_mass_mₑ": null}, "structure": {"cell": {"a": 6.202, "b": 6.216, "c": 7.168, "alpha": 89.89, "beta": 114.68, "gamma": 119.78}, "sites": [["Cr", "1a", 0, 0, 0], ["Nb", "1a", 0.4028, 0.2355, 0.5018], ["Nb", "1a", 0.663, 0.784, 0.4854], ["Nb", "1a", 0.9504, 0.5011, 0.4935], ["Se", "1a", 0.1778, 0.7688, 0.2535], ["Se", "1a", 0.1783, 0.9328, 0.7471], ["Se", "1a", 0.4914, 0.4192, 0.1976], ["Se", "1a", 0.497, 0.5992, 0.7543], ["Se", "1a", 0.843, 0.2492, 0.7558], ["Se", "1a", 0.8594, 0.0988, 0.2566]], "relaxed_in": "r²SCAN", "starting_structure": "a calculated one from the Alexandria database"}, "ground_state": {"method": "r²SCAN", "program": "dft", "energy_above_hull_meV_per_atom": 80, "magnetic_order": "ferromagnetic"}, "notes_on_the_results": {"notes": ["Electrons, whose edge lies at a point near k = (0.06, 0.15, −0.09): 0.21 mₑ at 14° from c, 0.64 at 11° from [1−11] and 1.14 at 24° from the normal to the bc plane, with a harmonic mean of 0.42. Their density-of-states mass, that of one band with both spins which would hold as many carriers as all their valleys do, is 0.45 mₑ. At the edge's own wavevector, the next band of its spin lies 0.53 eV higher. Among the states within 0.1 eV of the edge, that vertical distance falls to about 0.35 eV. The other spin's edge lies about 0.45 eV higher.", "Holes, whose edge lies at a point near k = (0.23, −0.07, 0.34): 1.14 mₑ at 8° from [01−1], 1.45 at 18° from the normal to the bc plane and 3.72 at 18° from [011], with a harmonic mean of 1.64. Their density-of-states mass, that of one band with both spins which would hold as many carriers as all their valleys do, is 2.83 mₑ. At the edge's own wavevector, the next band of its spin lies 0.42 eV lower. Among the states within 0.1 eV of the edge, that vertical distance falls to about 0.07 eV. The other spin's edge lies about 0.09 eV lower.", "With a gap under 0.1 eV the masses are unsure, since a slight error in the levels could close it, or change a light mass greatly.", "The remaining notes are on the crystal's structure and ground state.", "The crystal lies 80 meV per atom above another structure of this formula, one from the Materials Project in space group P6_322.", "Calculated moments can open a gap as narrow as this crystal's in one that is really a metal, as r²SCAN's do in TaSe₂, though a real gap may also be wider."]}, "run_times": {"this_property": ["r²SCAN single point with band energies, 6 runs (10 atoms, 224 k-points, spin-polarised): from 36 s (bands at 268 k-points) to 97 s (bands at 148 k-points) on 16 vCPUs, summing to 6.3 min.", "BoltzTraP2, band interpolation and Boltzmann transport (10 atoms, 9 bands, 656 irreducible k-points): 12 s on 4 vCPUs (AMD EPYC).", "Together these used 1.7 vCPU-hours."]}}